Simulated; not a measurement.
{"formula": "ScAl7N8", "space_group": "Cm", "property": "a dopant's or impurity's charge states, levels and formation energy", "of": {"defect": "Zr on Al's site", "site": ["Al", "2a", 0.5068, 0, 0.0055]}, "series": ["Guests on Al's site in ScAl7N8 (Cm)", "Zr on Al's site in different crystals"], "results": {"r²SCAN": {"method": {"name": "r²SCAN supercell at one k-point, searched from several starting structures in PBEsol, corrected for its size, and set against HSE06's band edges, with the energies of the states that are stable or nearly so from a larger supercell of 128 atoms", "program": "VASP 6.6.1 for the supercells and the alignment of the band edges, and our DFT code for the host's permittivities, gap in HSE06 and competing phases, with our own scripts for the search, the relaxations and the size correction", "known_error": "As it's run here, against 33 measured levels of 4d and 5d metals on a site (21 in Si or Ge), this method was 0.18 eV off on average, or 14% of the gap (35% at worst), and mostly too high, where guessing mid-gap is 26% off. Any that it didn't find in the gap (5) count as at its edge. That passed our mark. As it's run here, 16 levels of single donors were 0.12 eV from measured ones on average, or 39% of their mean depth. It gave no value for 4 more, which may be the harder ones. The tests of the method as it's run here weren't blind: the calculation, and our rules for which values count, were refined after results on those cases had been seen, though nothing was fitted to them. With earlier builds and no larger supercell, a blind test missed our pass mark on 20 donors, whose depths were 0.15 eV from measured ones on average (75% of the mean depth). Formation energies were checked only for 8 interstitial 3d metals in Si, and were 0.43 eV (16%) from measured ones on average, and mostly too low.", "formation_energies": "They are VASP's, all lowered by 0.03 eV, which is our DFT code's difference from it on single points at a charge of +1, each with its own elements. That is because VASP's PAW files here are lighter."}, "values": {"host_band_gap_in_HSE06_eV": 5.35, "stable_charges": [1, 0, -1], "transition_levels": [{"charges": "+1/0", "below_conduction_band_eV": 1.03}, {"charges": "0/-1", "above_valence_band_eV": 4.83, "below_conduction_band_eV": 0.52}], "formation_energy_with_fermi_level_at_valence_band_top_eV": {"+1": -1.41, "0": 2.91, "-1": 7.73, "-2": 13.23, "-3": 19.27}, "formation_energy_with_fermi_level_in_mid_gap_eV": 1.27, "growth_for_these_energies": {"favours_the_defect": "most", "chemical_potentials_from_elements_at_0_K_eV": {"Zr": -3.32, "Al": -2.23}, "in_equilibrium_with": ["the phases into which the crystal would decompose, in its place", "solid AlN from the Materials Project", "solid Sc₅ZrN₆ from Alexandria", "solid ScN from the Materials Project"]}, "unpaired_electrons": {"+1": 0, "0": 1, "-1": null}, "capture_of_a_carrier": {"charge_before": 0, "captures": "hole", "relaxation_energy_eV": 0.83, "mean_phonon_energy_meV": 73, "huang_rhys_factor": 11.3, "classical_barrier_to_nonradiative_capture_eV": 3.66, "emission_peak_if_radiative_eV": 3.48, "emission_width_at_300_K_eV": 0.62}}, "bader_charges": {"method": "Bader's partition of r²SCAN's density in our DFT code, on VASP's structures and spins, in units of e. They are usually much smaller than formal charges.", "by_the_cell's_charge": {"+1": {"guest": 2.32, "atom_that_it_replaces": 2.5, "nearest_neighbours": [{"element": "N", "count": 4, "mean_charge": -2.19, "in_the_perfect_crystal": -2.42}]}, "0": {"guest": 2.01, "atom_that_it_replaces": 2.5, "nearest_neighbours": [{"element": "N", "count": 4, "mean_charge": -2.24, "in_the_perfect_crystal": -2.42}]}, "−1": {"guest": 1.66, "atom_that_it_replaces": 2.5, "nearest_neighbours": [{"element": "N", "count": 4, "mean_charge": -2.29, "in_the_perfect_crystal": -2.42}]}}}, "second_code": {"method": "Our DFT code repeated the stable states in r²SCAN as single points on VASP's structures and spins, with its own PAW files and its own energies of the elements. It then searched each for a lower electronic state, with the spin free and the atoms held. The structures, the band edges, any change in a larger supercell and any hydrogen-like estimate are taken from the first calculation, so those aren't checked.", "levels_above_valence_band": {"(+1/0)": {"dft_eV": 4.32, "difference_as_percent_of_the_gap": 0.2}, "(0/−1)": {"VASP_eV": 4.83, "dft_eV": 4.83, "difference_as_percent_of_the_gap": 0.1}}, "formation_energy_from_the_elements_in_mid_gap": {"VASP_eV": 0.21, "dft_eV": 0.18, "difference_as_percent": -15.4}, "search_by_charge": {"+1": "It found no state more than 0.05 eV lower.", "0": "It found no state more than 0.05 eV lower.", "−1": "It found no state more than 0.05 eV lower."}}, "g0w0": {"method": "Our DFT code ran G₀W₀ from r²SCAN, without spin–orbit coupling, on the host's own cell, with a k-mesh of 3×3×3, and on the defect's closed shells, with the supercell's 64 sites and one k-point. A closed shell's quasiparticle gives the level with the atoms held, and our own code corrects that for the cell's size, taking its charge as a point. VASP's energy of the relaxation that follows is added where an electron leaves, and subtracted where one arrives. A level that takes several electrons at once is the mean of its steps. These levels weren't converged in the cell's size or checked against measurements, and a d or f level can depend strongly on the functional from which G₀W₀ starts.", "host's_gap_eV": 5.98, "levels": {"(+1/0)": {"r²SCAN's_level_as_percent_of_HSE06's_gap": 81, "G₀W₀'s_level_above_its_valence_band_eV": 4.62, "as_percent_of_its_gap": 77, "steps": [{"from_charge": 1, "to_charge": 0, "G₀W₀'s_level_with_the_atoms_held_eV": 5.3, "r²SCAN's_relaxation_energy_eV": 0.69, "change_in_a_larger_supercell_eV": 0.01}]}}}}, "HSE06": {"method": {"name": "HSE06 supercell at one k-point, with the atoms relaxed from where r²SCAN left them after a search in PBEsol, and corrected for its size, with r²SCAN's changes of energy in a larger supercell of 128 atoms", "program": "Our DFT code, after the semilocal runs in VASP 6.6.1, with our own scripts for the search, the relaxations and the size correction", "known_error": "As it's run here, against 33 measured levels of 4d and 5d metals on a site (21 in Si or Ge), this method was 0.12 eV off on average, or 10% of the gap (32% at worst), and mostly too high, where guessing mid-gap is 26% off. Any that it didn't find in the gap (6) count as at its edge. That passed our mark. As it's run here, 19 levels of single donors were 0.10 eV from measured ones on average, or 32% of their mean depth. It gave no value for 1 more, which may be the harder ones. The tests of the method as it's run here weren't blind: the calculation, and our rules for which values count, were refined after results on those cases had been seen, though nothing was fitted to them. With an earlier build of VASP, no larger supercell and the atoms held, a blind test missed our pass mark on 20 donors, whose depths were 0.13 eV from measured ones on average (59% of the mean depth)."}, "values": {"host_band_gap_eV": 5.35, "stable_charges": [1, 0, -1], "transition_levels": [{"charges": "+1/0", "above_valence_band_eV": 4.29, "below_conduction_band_eV": 1.06}, {"charges": "0/-1", "above_valence_band_eV": 4.74, "below_conduction_band_eV": 0.61}], "capture_of_a_carrier": {"charge_before": 0, "captures": "hole", "zero_phonon_line_eV": 4.29, "relaxation_energy_eV": 0.83, "mean_phonon_energy_meV": 73, "huang_rhys_factor": 11.3, "classical_barrier_to_nonradiative_capture_eV": 3.61, "emission_peak_if_radiative_eV": 3.46, "emission_width_at_300_K_eV": 0.62}}}, "DD-RSH-CAM": {"method": {"name": "DD-RSH-CAM supercell at one k-point, with the atoms relaxed from where r²SCAN left them after a search in PBEsol, and corrected for its size, with r²SCAN's changes of energy in a larger supercell of 128 atoms", "program": "Our DFT code, after the semilocal runs in VASP 6.6.1, with our own scripts for the search, the relaxations and the size correction", "known_error": "As it's run here, against 31 measured levels of 4d and 5d metals on a site (21 in Si or Ge), this method was 0.17 eV off on average, or 13% of the gap (32% at worst), and mostly too high, where guessing mid-gap is 25% off. Any that it didn't find in the gap (6) count as at its edge. That passed our mark. It gave no value for 2 more. As it's run here, 20 levels of single donors were 0.15 eV from measured ones on average, or 50% of their mean depth, and mostly too deep. The tests of the method as it's run here weren't blind: the calculation, and our rules for which values count, were refined after results on those cases had been seen, though nothing was fitted to them. With an earlier build of VASP, no larger supercell and the atoms held, a blind test missed our pass mark on 17 donors, whose depths were 0.19 eV from measured ones on average (79% of the mean depth)."}, "values": {"host_band_gap_eV": 6.0, "stable_charges": [1, 0, -1], "transition_levels": [{"charges": "+1/0", "above_valence_band_eV": 4.85, "below_conduction_band_eV": 1.16}, {"charges": "0/-1", "above_valence_band_eV": 5.29, "below_conduction_band_eV": 0.72}], "capture_of_a_carrier": {"charge_before": 0, "captures": "hole", "zero_phonon_line_eV": 4.85, "relaxation_energy_eV": 0.87, "mean_phonon_energy_meV": 74, "huang_rhys_factor": 11.6, "classical_barrier_to_nonradiative_capture_eV": 4.58, "emission_peak_if_radiative_eV": 3.98, "emission_width_at_300_K_eV": 0.63}}}}, "formation_energy_from_the_elements_in_mid_gap": {"about": "The guest comes from its element at 0 K, and any atom that it replaces returns to its own, so no compound limits their chemical potentials. The Fermi level is in the middle of HSE06's gap, and each method has its own lowest charge there. The elements have r²SCAN's structures and magnetic orders in each method, but for weak moments and moves worth under 0.05 eV, and any change that r²SCAN found in a larger supercell is added in each. Unless it's noted otherwise, the r²SCAN and rev-vdW-DF2 values are VASP's, shifted by our DFT code's difference from it on single points in r²SCAN. The HSE06 value comes from the same code and supercells as its levels, with no dispersion forces. The rev-vdW-DF2 value comes from single points in VASP on r²SCAN's structures and spins, at each charge within 0.5 eV of the lowest in r²SCAN. HSE06's and rev-vdW-DF2's formation energies haven't been checked against measurements. HSE06's value rests on elemental Zr, and a hybrid is poorly suited to a metal with partly filled d bands.", "r²SCAN": {"program": "VASP, shifted towards our DFT code", "charge": 1, "energy_eV": 0.18}, "HSE06": {"program": "our DFT code", "charge": 1, "energy_eV": 0.15, "by_charge_with_fermi_level_at_valence_band_top_eV": {"+1": -2.52, "0": 1.77, "−1": 6.51}}, "rev-vdW-DF2": {"program": "VASP, shifted towards our DFT code", "charge": 1, "energy_eV": 0.41}, "agreement": {"on_the_sign": "they agree", "spread_eV": 0.26, "spread_as_percent_of_the_mean_size": 105}}, "explaining_quantities": {"about": "These are for the first supercell, and the charges that came out stable, except those whose energy is only an estimate. Each functional relaxes from the last one's structure, and stops once it's predicted to gain under 8 meV more (16 in r²SCAN, after its first step), so distances may be a few hundredths of an Å off its own minimum, or still the last one's. One k-point can split bonds that should be equal, by as much as 6% for a soft centre in a narrow gap, and so a splitting of that size doesn't show a real distortion. A guest's move off its site may be false too. Orbitals are Kohn–Sham ones at the supercell's one k-point, which misses the band edges, and count from that functional's own valence-band top with no correction for the cell's charge, so they aren't transition levels. The nearest atoms needn't all be bonded.", "host_band_edges_on_r²SCAN's_structure_with_the_mean_potentials_aligned": {"r²SCAN": {"valence_band_top_eV": 0.0, "conduction_band_bottom_eV": 4.67}, "HSE06": {"valence_band_top_eV": -0.62, "conduction_band_bottom_eV": 4.72}}, "host_static_permittivity_in_r²SCAN_principal_values": [8.4, 8.5, 10.1], "r²SCAN": {"moments_and_shares": "within VASP's atomic spheres", "nearest_atoms_of_the_replaced_atom_Å": {"N": [1.87, 1.87, 1.93, 1.95]}, "by_charge": {"+1": {"no_atom_moved_in_this_functional": true, "nearest_atoms_Å": {"N": [2.01, 2.02, 2.08, 2.11]}, "guest_off_its_site_Å": 0.09, "largest_move_of_a_host_atom_Å": 0.19, "the_cell's_moment_μB": 0, "highest_filled_orbital": {"eV": -0.14, "percent_on_the_guest": 0}, "lowest_empty_orbital": {"percent_on_the_guest": 47}}, "0": {"nearest_atoms_Å": {"N": [2.06, 2.08, 2.12, 2.19]}, "guest_off_its_site_Å": 0.16, "largest_move_of_a_host_atom_Å": 0.25, "the_cell's_moment_μB": 1, "moment_on_the_guest_μB": 0.26, "highest_filled_orbital": {"eV": 3.39, "percent_on_the_guest": 39}, "lowest_empty_orbital": {"percent_on_the_guest": 58}}, "-1": {"is_settled": false, "nearest_atoms_Å": {"N": [2.06, 2.17, 2.17, 2.26]}, "guest_off_its_site_Å": 0.19, "largest_move_of_a_host_atom_Å": 0.32, "the_cell's_moment_μB": 2, "moment_on_the_guest_μB": 0.54, "highest_filled_orbital": {"eV": 3.48, "percent_on_the_guest": 45}, "lowest_empty_orbital": {"eV": 4.42, "percent_on_the_guest": 52}}}}, "HSE06": {"moments_and_shares": "Hirshfeld's and Voronoi's, in our DFT code", "nearest_atoms_of_the_replaced_atom_Å": {"N": [1.88, 1.88, 1.93, 1.96]}, "by_charge": {"+1": {"nearest_atoms_Å": {"N": [2.01, 2.01, 2.07, 2.11]}, "guest_off_its_site_Å": 0.1, "largest_move_of_a_host_atom_Å": 0.18, "the_cell's_moment_μB": 0, "highest_filled_orbital": {"eV": -0.17, "percent_on_the_guest": 0}, "lowest_empty_orbital": {"eV": 5.2, "percent_on_the_guest": 29}}, "0": {"nearest_atoms_Å": {"N": [2.05, 2.07, 2.1, 2.17]}, "guest_off_its_site_Å": 0.15, "largest_move_of_a_host_atom_Å": 0.24, "the_cell's_moment_μB": 1, "moment_on_the_guest_μB": 0.35, "highest_filled_orbital": {"eV": 3.72, "percent_on_the_guest": 29}, "lowest_empty_orbital": {"eV": 5.24, "percent_on_the_guest": 36}}, "-1": {"nearest_atoms_Å": {"N": [2.06, 2.14, 2.18, 2.18]}, "guest_off_its_site_Å": 0.2, "largest_move_of_a_host_atom_Å": 0.27, "the_cell's_moment_μB": 0, "highest_filled_orbital": {"eV": 3.61, "percent_on_the_guest": 31}, "lowest_empty_orbital": {"eV": 5.42, "percent_on_the_guest": 33}}}}, "DD-RSH-CAM": {"moments_and_shares": "Hirshfeld's and Voronoi's, in our DFT code", "nearest_atoms_of_the_replaced_atom_Å": {"N": [1.87, 1.87, 1.94, 1.96]}, "by_charge": {"+1": {"nearest_atoms_Å": {"N": [2.0, 2.01, 2.07, 2.11]}, "guest_off_its_site_Å": 0.1, "largest_move_of_a_host_atom_Å": 0.17, "the_cell's_moment_μB": 0, "highest_filled_orbital": {"eV": -0.18, "percent_on_the_guest": 0}, "lowest_empty_orbital": {"eV": 6.13, "percent_on_the_guest": 29}}, "0": {"nearest_atoms_Å": {"N": [2.04, 2.07, 2.1, 2.16]}, "guest_off_its_site_Å": 0.15, "largest_move_of_a_host_atom_Å": 0.23, "the_cell's_moment_μB": 1, "moment_on_the_guest_μB": 0.35, "highest_filled_orbital": {"eV": 3.92, "percent_on_the_guest": 29}, "lowest_empty_orbital": {"eV": 6.16, "percent_on_the_guest": 35}}, "-1": {"nearest_atoms_Å": {"N": [2.05, 2.14, 2.18, 2.18]}, "guest_off_its_site_Å": 0.21, "largest_move_of_a_host_atom_Å": 0.27, "the_cell's_moment_μB": 0, "highest_filled_orbital": {"eV": 3.79, "percent_on_the_guest": 32}, "lowest_empty_orbital": {"eV": 6.36, "percent_on_the_guest": 33}}}}}, "structure": {"host": {"relaxed_in": "r²SCAN", "relaxed_by": "our DFT code", "cell": {"a": 10.037, "b": 6.322, "c": 7.426, "beta": 132.42}, "sites": [["Sc", "2a", 0, 0, 0], ["Al", "2a", 0.0914, 0, 0.6677], ["Al", "2a", 0.5068, 0, 0.0055], ["Al", "2a", 0.5827, 0, 0.6645], ["Al", "4b", 0.2545, 0.253, 0.5017], ["Al", "4b", 0.3413, 0.2476, 0.1728], ["N", "2a", 0.2063, 0, 1.0004], ["N", "2a", 0.2828, 0, 0.6684], ["N", "2a", 0.7005, 0, 0.0034], ["N", "2a", 0.7621, 0, 0.6476], ["N", "4b", 0.0329, 0.2643, 0.1804], ["N", "4b", 0.4455, 0.2523, 0.5034]], "starting_structure": "an ordered model of a disordered alloy, made by putting other elements into a structure from the Materials Project or the Crystallography Open Database and relaxing it with the learned potential PET-OMat"}, "defect_in_r²SCAN": {"supercell_vectors_Å": [[-5.012, 6.322, 5.48], [5.012, 6.322, -5.48], [-5.026, 6.322, -5.484]], "the_16_nearest_atoms_from_the_guest_by_charge_Å": {"+1": [["N", -0.57, 1.61, 1.06], ["N", -0.57, -1.62, 1.06], ["N", -0.52, 0.0, -2.02], ["N", 2.11, 0.0, 0.0], ["N", -2.76, 0.0, -0.02], ["Al", -2.42, 0.0, -1.91], ["Al", -2.45, 1.61, 0.96], ["Al", -2.45, -1.62, 0.96], ["Al", 2.6, 0.0, -1.88], ["Sc", 0.06, 3.21, -0.01], ["Al", 0.11, 1.59, 2.8], ["Sc", 0.06, -3.22, -0.01], ["Al", 0.11, -1.6, 2.8], ["Al", 2.66, 1.61, 0.95], ["Al", 0.09, 1.63, -2.81], ["Al", 2.66, -1.61, 0.95]], "0": [["N", -0.64, 1.54, 1.2], ["N", -0.54, -0.11, -2.01], ["N", -0.54, -1.7, 1.14], ["N", 2.19, -0.11, 0.06], ["N", -2.76, -0.08, 0.04], ["Sc", 0.12, 3.04, 0.01], ["Al", -2.43, -0.09, -1.86], ["Al", -2.48, 1.54, 1.05], ["Al", 0.11, 1.55, -2.68], ["Al", -2.41, -1.69, 1.03], ["Al", 2.63, -0.09, -1.81], ["Al", 2.66, 1.51, 0.98], ["Al", 0.1, -1.73, -2.75], ["Al", 0.1, 1.51, 2.87], ["Sc", 0.08, -3.29, 0.06], ["Al", 0.11, -1.68, 2.86]], "-1, not settled": [["N", -0.64, 0.0, -1.96], ["N", -0.68, -1.59, 1.31], ["N", -0.68, 1.59, 1.31], ["N", 2.25, 0.0, 0.15], ["N", -2.86, 0.0, 0.12], ["Al", 0.07, -1.65, -2.58], ["Al", 0.07, 1.65, -2.59], ["Al", -2.51, 0.0, -1.76], ["Sc", 0.06, 3.07, 0.12], ["Sc", 0.06, -3.07, 0.12], ["Al", 2.6, 0.0, -1.73], ["Al", -2.5, 1.6, 1.14], ["Al", -2.5, -1.6, 1.14], ["Al", 2.62, 1.6, 1.09], ["Al", 2.62, -1.6, 1.09], ["Al", 0.05, 1.58, 2.97]]}}}, "notes": {"on all the methods": ["Charges from +1 to −3 were calculated, in a supercell of 64 atoms whose images lie 9.8 Å apart. There, at one mean-value k-point, away from Γ, VASP relaxed 113 defect structures with PBEsol, and then, with r²SCAN, the best at each charge that the defect held. A relaxation stops, often at its first step in the second functional, once it is predicted to gain under 4 meV more in the first or 8 meV in the second (16 after its first step), and that gain is counted. One that runs out of steps may have up to 50 meV left. The size correction (after Kumagai and Oba) uses a static permittivity of 8.4 to 10.1 by axis. Of the structures in PBEsol, 24 began from random distortions on the reported site, at charges of +1, 0, −1 and −2. Where PBEsol left other forms near the best there, the lowest few were relaxed in r²SCAN too. Last, four in PBEsol began from the best structure of a nearby charge. That stage found no clearly lower state that is counted. Since the first supercell's size can decide between close structures, one more of them, at a charge of −1, was relaxed in r²SCAN in a larger one too. No clearly lower state came of that. Each of three sites of Al had its own search through the charges. The numbers here are for the site Al2, on which the defect costs least in r²SCAN, to within 0.05 eV, at a charge of 0. Of the five sites that Al has, only three were calculated.", "The levels on the other sites are only for information, and are from r²SCAN's energies in the first supercell, counted from HSE06's valence-band top.", "Only the nearest neighbours are listed, so longer bonds may be left out.", "An element's sites are numbered in the order in which the structure lists them.", "Every value leaves out spin–orbit coupling, which in r²SCAN hardly changes the host's gap.", "The host was relaxed with its symmetry kept. On a coarser k-mesh that both codes took, VASP's gap with the supercell's PAW files differs from our DFT code's in HSE06 by −0.011 eV (−0.2%), and in DD-RSH-CAM by −0.051 eV (−0.8%). The conduction-band bottom is set by our DFT code's gap, so depths below it from VASP's cells would change by as much against VASP's own.", "DD-RSH-CAM's share of exact exchange comes from the electronic permittivity in r²SCAN, and wasn't made self-consistent. Fitted to the screening in the random-phase approximation on r²SCAN's bands, its inverse range is 1.42 Å⁻¹.", "The search can still miss a lower structure. In 91 settled defects of a random sample, twelve further random starting structures at each charge that they held lowered the least energy at some Fermi level by over 0.1 eV in 11, in r²SCAN's first supercell. The median of those falls was 0.4 eV (17% of the gap), and the largest 1.9 eV. Counting unstable charges too, 27 of 424 states fell by over 0.1 eV. This record's values include no such further random structures.", "To scale any error here, 0.1 eV is 1.9% of this crystal's gap in HSE06. The tests and other runs of ours that the methods' notes cite mostly used earlier builds of the programs."], "on r²SCAN": ["Aligned by the mean electrostatic potential, HSE06's valence-band top lies 0.62 eV below r²SCAN's, and its conduction-band bottom 0.05 eV above r²SCAN's, whose gap is 4.67 eV with the supercell's settings. Unless it is said below, a deep level stays put while those edges move, so its depth changes by that edge's shift.", "With r²SCAN, VASP also relaxed the states that are stable or nearly so in a larger supercell, of 128 atoms whose images lie 11.9 Å apart, and corrected them likewise. That changed their energies by −0.12 eV at +1, −0.11 eV at 0, +0.01 eV at −1 and +0.14 eV at −2. The results include those changes, while the structures and the relaxation that follows a capture are the first cell's. Any other charge takes the change of the nearest one that was repeated. Counting from the valence-band top, the first cell alone gave (+1/0) at 4.30 eV; (0/−1) at 4.71 eV. A still larger cell might move (0/−1) and the formation energy by up to as much again, either way.", "At a charge of +1, it has 4 N at 2.01 to 2.11 Å, where Al had 4 N at 1.87 to 1.95 Å. At a charge of 0, with one unpaired electron and 78% of the atoms' spin on one Zr and one Sc, it has 4 N at 2.06 to 2.19 Å, where Al had 4 N at 1.87 to 1.95 Å. At a charge of −1, with two unpaired electrons and 48% of the atoms' spin on one Zr, it has 4 N at 2.06 to 2.26 Å, where Al had 4 N at 1.87 to 1.95 Å.", "These energies put the crystal 84 meV per atom above its competing phases of other formulas, so it is taken as level with them, which narrows the chemical potentials' range or fixes them.", "The atoms then move, by 1.6 amu^½ Å in mass-weighted distance, and give 0.83 eV to phonons, so the emission peaks at 3.48 eV. Of that relaxation, 0.23 eV is the correction for the cell's size, mostly for the ions' polarisation beyond it. The motion and its forces are only those within the cell. By the forces that set off that motion, the phonons' mean energy is 73 meV, and so the Huang–Rhys factor is 11. That makes the band 0.58 eV wide at half its height in the cold, and 0.62 eV at 300 K. The two states' parabolas cross 3.7 eV up, which is the classical barrier to capture without light. Any error in HSE06's gap passes into these energies. Stiff modes rule the phonons' mean energy, so the Huang–Rhys factor is a lower bound. This isn't the light of a transition within Zr's own d or f shells, which wasn't calculated. The hole is taken from its band's edge, though by this method it first traps itself in this crystal, by 0.40 eV, which would lower the zero-phonon line by as much. In our tests of an earlier version of this method in GaN, emission peaks were 0.15 to 0.9 eV too low, or 4 to 26% of its gap.", "Where Zr has a partly filled d or f shell, its levels are less sure, since r²SCAN misplaces such a shell. The spin isn't settled, since in the first supercell, with no unpaired electrons the charge of −1 lies only about 0.10 eV higher than with two.", "N₂ is taken as no richer than at 1000 K and 1 bar, and all else is at 0 K. With the Fermi level less than 1.41 eV above the valence-band top its energy is below zero, so it would form until it had pushed the Fermi level back. No growth is in equilibrium with so unstable a crystal. ", "HSE06 often makes so wide a gap too narrow, by a few tenths of an eV or, in the widest, by over 2 eV, so levels may lie further from one edge or both than is given, and one just inside the true gap may be missed. The edges' error also passes into the formation energies of charged states, and of those with a shallow or localised carrier.", "The chemical potentials rest on energies at 0 K in r²SCAN, by our DFT code, of the elements, the host and any competing phases, each relaxed within its symmetry and searched for lower magnetic states in small cells. Those phases were picked from lists of known and predicted crystals by earlier calculations and learned potentials' estimates, so one may have been missed. Unmeasured cells that seem to be only the host with a little of the guest weren't counted.", "The formation energy depends only on the difference between the two chemical potentials, and other pairs may give the same.", "The potentials depend on a compound of which our lists have no measured structure. If it isn't really so stable, the defect would usually cost less."], "on HSE06": ["Our DFT code then relaxed the perfect cell and seven of the defect's structures in HSE06, on the same lattice. The perfect cell's atoms moved by up to 0.01 Å, which gained 0.01 eV, and the defect's structures were given the same moves beforehand. The valence-band top and the gap of 5.35 eV are HSE06's by our DFT code for the crystal's own cell, whose atoms were relaxed likewise, but on a k-mesh and with its symmetry kept. That hardly changed the gap.", "At each structure's end our DFT code searched for a lower electronic state, with the net spin free. The atoms were held in that search, so it can miss a state that is lower only once they have moved. At a charge of −1 the state that counts is that search's, with opposed moments and no net spin, and lies 0.11 eV below the state with no net spin from which the search began, which is part of its gain on relaxing.", "With r²SCAN, VASP also relaxed the states that are stable or nearly so in a larger supercell, of 128 atoms whose images lie 11.9 Å apart, and corrected them likewise. That changed their energies by −0.12 eV at +1, −0.11 eV at 0, +0.01 eV at −1 and +0.14 eV at −2. HSE06 wasn't run in that cell, and its energies at those charges are given the same changes. A still larger cell might move a level by up to as much again, either way. Any other charge takes the change of the nearest one that was repeated.", "As the Fermi level rises through the gap, the defect's charge goes from +1 to 0, then −1. (+1/0) lies 4.29 eV above the valence-band top and 1.06 eV below the conduction-band bottom. (0/−1) lies 4.74 eV above the valence-band top and 0.61 eV below the conduction-band bottom.", "At a charge of +1, it has 4 N at 2.01 to 2.11 Å, where Al had 4 N at 1.88 to 1.95 Å. At a charge of 0, with one unpaired electron and 58% of the atoms' spin on one Zr and one Sc, it has 4 N at 2.05 to 2.17 Å, where Al had 4 N at 1.88 to 1.95 Å. At a charge of −1, it has 4 N at 2.06 to 2.18 Å, where Al had 4 N at 1.88 to 1.95 Å.", "The defect's own relaxation in HSE06 gained 0.00 eV at +1, 0.01 eV at 0, 0.12 eV at −1, 0.03 eV at −2 and 0.01 eV at −3.", "At a charge of 0 the defect can capture a hole from the valence-band top, which frees 4.29 eV. The atoms then move, by 1.7 amu^½ Å in mass-weighted distance, and give 0.83 eV to phonons, so the emission peaks at 3.46 eV. Of that relaxation, 0.24 eV is the correction for the cell's size, mostly for the ions' polarisation beyond it. The motion and its forces are only those within the cell. By the forces that set off that motion, the phonons' mean energy is 73 meV, and so the Huang–Rhys factor is 11. That makes the band 0.58 eV wide at half its height in the cold, and 0.62 eV at 300 K. The two states' parabolas cross 3.6 eV up, which is the classical barrier to capture without light. Any error in HSE06's gap passes into these energies. Stiff modes rule the phonons' mean energy, so the Huang–Rhys factor is a lower bound. This isn't the light of a transition within Zr's own d or f shells, which wasn't calculated. This hybrid's light, as it's calculated here, wasn't checked against measurement.", "Where Zr has a partly filled d or f shell, its levels are less sure, since its starting structures and spins come from semilocal functionals, and a hybrid too can misplace such a shell.", "HSE06 often makes so wide a gap too narrow, by a few tenths of an eV or, in the widest, by over 2 eV, so levels may lie further from one edge or both than is given, and one just inside the true gap may be missed."], "on DD-RSH-CAM": ["Our DFT code then relaxed the perfect cell and eight of the defect's structures in DD-RSH-CAM, on the same lattice. The perfect cell's atoms moved by up to 0.01 Å, which gained 0.01 eV, and the defect's structures were given the same moves beforehand. The valence-band top and the gap of 6.00 eV are DD-RSH-CAM's by our DFT code for the crystal's own cell, whose atoms were relaxed likewise, but on a k-mesh and with its symmetry kept. That hardly changed the gap. DD-RSH-CAM's share of exact exchange falls from 100% at short range to 22% at long range, which is the inverse of the crystal's electronic permittivity, and is half way between at 0.3 Å.", "At each structure's end our DFT code searched for a lower electronic state, with the net spin free. The atoms were held in that search, so it can miss a state that is lower only once they have moved. At a charge of −1 the state that counts is that search's, with opposed moments and no net spin, and lies 0.12 eV below the state with no net spin from which the search began, which is part of its gain on relaxing.", "With r²SCAN, VASP also relaxed the states that are stable or nearly so in a larger supercell, of 128 atoms whose images lie 11.9 Å apart, and corrected them likewise. That changed their energies by −0.12 eV at +1, −0.11 eV at 0, +0.01 eV at −1 and +0.14 eV at −2. DD-RSH-CAM wasn't run in that cell, and its energies at those charges are given the same changes. A still larger cell might move a level by up to as much again, either way. Any other charge takes the change of the nearest one that was repeated.", "As the Fermi level rises through the gap, the defect's charge goes from +1 to 0, then −1. (+1/0) lies 4.85 eV above the valence-band top and 1.16 eV below the conduction-band bottom. (0/−1) lies 5.29 eV above the valence-band top and 0.72 eV below the conduction-band bottom.", "That puts (+1/0) 1.03 eV and (0/−1) 0.52 eV below HSE06's conduction-band bottom.", "At a charge of +1, it has 4 N at 2.00 to 2.11 Å, where Al had 4 N at 1.87 to 1.96 Å. At a charge of 0, with one unpaired electron and 58% of the atoms' spin on one Zr and one Sc, it has 4 N at 2.04 to 2.16 Å, where Al had 4 N at 1.87 to 1.96 Å. At a charge of −1, it has 4 N at 2.05 to 2.18 Å, where Al had 4 N at 1.87 to 1.96 Å.", "The defect's own relaxation in DD-RSH-CAM gained 0.01 eV at +1, 0.02 eV at 0, 0.13 eV at −1, 0.03 eV at −2 and 0.02 eV at −3.", "At a charge of 0 the defect can capture a hole from the valence-band top, which frees 4.85 eV. The atoms then move, by 1.7 amu^½ Å in mass-weighted distance, and give 0.87 eV to phonons, so the emission peaks at 3.98 eV. Of that relaxation, 0.25 eV is the correction for the cell's size, mostly for the ions' polarisation beyond it. The motion and its forces are only those within the cell. By the forces that set off that motion, the phonons' mean energy is 74 meV, and so the Huang–Rhys factor is 12. That makes the band 0.60 eV wide at half its height in the cold, and 0.63 eV at 300 K. The two states' parabolas cross 4.6 eV up, which is the classical barrier to capture without light. Any error in DD-RSH-CAM's gap passes into these energies. Stiff modes rule the phonons' mean energy, so the Huang–Rhys factor is a lower bound. This isn't the light of a transition within Zr's own d or f shells, which wasn't calculated. This hybrid's light, as it's calculated here, wasn't checked against measurement.", "Where Zr has a partly filled d or f shell, its levels are less sure, since its starting structures and spins come from semilocal functionals, and a hybrid too can misplace such a shell."]}, "run_times": ["HSE06 single point, with a search for lower states, in our DFT code, 2 runs (64 atoms): 89 to 113 s each on 8 vCPUs (AMD EPYC, Intel Xeon).", "HSE06 relaxation, with a search for lower states, in our DFT code, 8 runs (64 atoms): 65 to 2,171 s each on 8 vCPUs (AMD EPYC, Intel Xeon).", "HSE06 band edges of the host in our DFT code (16 atoms): 15 s on 16 vCPUs (AMD EPYC).", "HSE06 relaxation of the host's own cell in our DFT code (16 atoms): 73 s on 8 vCPUs (Intel Xeon).", "HSE06 band edges of the host in our DFT code (16 atoms): 43 s on 8 vCPUs (AMD EPYC).", "DD-RSH-CAM single point, with a search for lower states, in our DFT code, 2 runs (64 atoms): 173 to 198 s each on 8 vCPUs (AMD EPYC, Intel Xeon).", "DD-RSH-CAM relaxation, with a search for lower states, in our DFT code, 9 runs (64 atoms): 95 to 2,301 s each on 8 vCPUs (AMD EPYC, Intel Xeon).", "DD-RSH-CAM band edges of the host in our DFT code (16 atoms): 23 s on 16 vCPUs (AMD EPYC).", "DD-RSH-CAM relaxation of the host's own cell in our DFT code (16 atoms): 127 s on 8 vCPUs (Intel Xeon).", "DD-RSH-CAM band edges of the host in our DFT code (16 atoms): 192 s on 8 vCPUs (Intel Xeon).", "HSE06 single point of a reference in our DFT code, 2 runs (1 to 2 atoms): 12 to 71 s each on 8 vCPUs (AMD EPYC, Intel Xeon).", "r²SCAN single point, with a search for lower states, in our DFT code, 4 runs (64 atoms): 20 to 148 s each on 8 vCPUs (AMD EPYC, Intel Xeon).", "r²SCAN single point of a reference in our DFT code, 2 runs (1 to 2 atoms): 3 to 12 s each on 8 vCPUs (AMD EPYC, Intel Xeon).", "G₀W₀ of the host in our DFT code (16 atoms): 19 s on 16 vCPUs (AMD EPYC).", "G₀W₀ of a doped supercell in our DFT code (64 atoms): 19 s on 16 vCPUs (AMD EPYC)."]}